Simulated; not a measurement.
{"formula": "Zr6TaZn5", "space_group": "Immm", "property": "Bader charges", "method": {"name": "r²SCAN, with Bader's analysis of the density", "program": "our DFT code", "known_error": "In our tests on over 100 crystals, our DFT code's and VASP's mean charges of an element differed by 0.01 e in the median, and by about 0.3 e at most, in perchlorates, where our DFT code's match a calculation with all the electrons."}, "notes": ["Sites are numbered by element in the order of the structure's list, and are given only where an element's atoms differ by 0.05 e or more.", "A Bader charge is not an oxidation state: in a salt it's usually smaller, and in an alloy it also counts how the atoms share the space.", "Our own script averages the atoms' charges, and gives any maximum of the density on a bond between two like atoms of a non-metal or metalloid to those atoms.", "Electrons between the atoms, as in an electride, count as an atom's unless the density has a maximum there.", "The values leave out spin–orbit coupling."], "structure": {"cell": {"a": 4.752, "b": 6.657, "c": 14.248}, "sites": [["Zr", "4g", 0, 0.2524, 0], ["Zr", "8l", 0, 0.2497, 0.3329], ["Ta", "2b", 0, 0.5, 0.5], ["Zn", "2c", 0.5, 0.5, 0], ["Zn", "4i", 0, 0, 0.162], ["Zn", "4j", 0.5, 0, 0.3324]], "relaxed_in": "r²SCAN", "starting_structure": "a calculated one from the Alexandria database"}, "values": {"mean_charges_e": {"Zr": 1.08, "Ta": -1.12, "Zn": -1.07}, "charges_of_unlike_sites_e": {"Zn1": -1.02, "Zn2": -1.0, "Zn3": -1.16}, "mean_basin_volumes_Å3": {"Zr": 16.8, "Ta": 24.5, "Zn": 20.0}}, "ground_state": {"method": "r²SCAN", "program": "our DFT code", "energy_above_hull_meV_per_atom": 48, "magnetic_order": "none"}, "run_times": {"this_property": ["Our DFT code, r²SCAN single point with Bader charges (12 atoms, 432 k-points): 18 s on 16 vCPUs (AMD EPYC)."]}}